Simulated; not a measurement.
{"formula": "BaP4Te2", "space_group": "Pnma", "property": "phonon spectrum", "method": {"name": "harmonic phonons by finite displacements in r²SCAN+rVV10", "program": "The DFT code for the forces and phonopy 4.13 for the interpolation, with our own scripts for the force constants and sums", "known_error": "In our tests of r²SCAN on insulators without moments, the highest optical frequency at Γ, without any longitudinal shift, was typically 1.3% from the measured one (91 crystals) and the entropy at 298 K 1.2% (62), with nine in ten within about 6 and 4%, but one soft polar mode was 30% too low."}, "notes": ["The force constants are from frozen waves at 8 distinct wavevectors, on a superlattice that is at least 12 Å across.", "The LO–TO splitting is from Born charges and ε∞ found by perturbation theory with r²SCAN.", "The sums over the modes are given whether or not the crystal survives to each temperature, and leave out anharmonicity and thermal expansion.", "An instability between the calculated wavevectors could be missed, as could a weak one to a uniform strain.", "The Debye temperature is that of a Debye spectrum with the same mean frequency, and can lie far from the usual one, which rests on the sound waves.", "The dispersion's lines are in the reciprocal axes of the conventional cell, and run from Γ up to the wave that doubles the primitive cell. A point with * is interpolated, which is least sure for the lowest branches, and can make a real mode imaginary. At ζ = 0 the longitudinal modes have their shift for that direction.", "Wavevectors q are in the reciprocal axes of the conventional cell.", "The values leave out spin–orbit coupling.", "The remaining notes are on the crystal's structure and ground state.", "The gap in r²SCAN+rVV10 is typically 20 to 30% too narrow, by our tests."], "values": {"has_imaginary_modes": false, "highest_frequency_cm-1": 497, "optical_frequencies_at_gamma_cm-1": [26, 39, 40, 46, 50, 52, 54, 55, 62, 63, 64, 64, 66, 68, 70, 70, 74, 75, 75, 76, 76, 78, 80, 81, 82, 86, 87, 90, 90, 100, 106, 106, 107, 107, 108, 127, 128, 135, 136, 151, 153, 172, 173, 175, 178, 200, 200, 220, 221, 242, 243, 252, 255, 271, 271, 298, 298, 309, 310, 315, 315, 415, 415, 427, 427, 427, 428, 430, 430, 433, 434, 436, 436, 449, 450, 459, 459, 483, 485, 491, 497], "frequencies_at_zone_boundary_cm-1": {"q = (1/2, 0, 0)": [16, 16, 23, 23, 36, 36, 50, 50, 51, 51, 60, 60, 60, 60, 64, 64, 70, 70, 72, 72, 72, 72, 80, 80, 81, 81, 84, 84, 87, 87, 94, 94, 104, 104, 107, 107, 107, 107, 128, 128, 136, 136, 152, 152, 172, 172, 176, 176, 200, 200, 221, 221, 243, 243, 253, 253, 273, 273, 298, 298, 309, 309, 316, 316, 415, 415, 427, 427, 427, 427, 430, 430, 434, 434, 436, 436, 449, 449, 459, 459, 484, 484, 494, 494], "q = (0, 0, 1/2)": [34, 34, 41, 41, 50, 50, 52, 52, 56, 56, 59, 59, 61, 61, 64, 64, 66, 66, 70, 70, 72, 72, 78, 78, 81, 81, 83, 83, 83, 83, 94, 94, 102, 102, 106, 106, 108, 108, 130, 130, 136, 136, 146, 146, 173, 173, 174, 174, 202, 202, 219, 219, 246, 246, 252, 252, 272, 272, 300, 300, 308, 308, 318, 318, 415, 415, 428, 428, 428, 428, 430, 430, 434, 434, 436, 436, 448, 448, 459, 459, 484, 484, 491, 491], "q = (1/2, 0, 1/2)": [41, 41, 42, 42, 46, 46, 48, 48, 57, 57, 60, 60, 62, 62, 63, 63, 65, 65, 71, 71, 72, 72, 76, 76, 81, 81, 81, 81, 87, 87, 91, 91, 104, 104, 107, 107, 107, 107, 130, 130, 136, 136, 146, 146, 173, 173, 174, 174, 202, 202, 219, 219, 246, 246, 252, 252, 271, 271, 300, 300, 308, 308, 318, 318, 415, 415, 428, 428, 428, 428, 430, 430, 433, 433, 436, 436, 448, 448, 459, 459, 484, 484, 491, 491], "q = (0, 1/2, 0)": [46, 46, 52, 52, 53, 53, 54, 54, 56, 56, 61, 61, 65, 65, 67, 67, 74, 74, 74, 74, 75, 75, 77, 77, 80, 80, 80, 80, 88, 88, 90, 90, 100, 100, 102, 102, 144, 144, 145, 145, 152, 152, 154, 154, 198, 198, 199, 199, 208, 208, 209, 209, 240, 240, 241, 241, 283, 283, 286, 286, 308, 308, 308, 308, 413, 413, 414, 414, 423, 423, 423, 423, 435, 435, 436, 436, 445, 445, 445, 445, 467, 467, 468, 468], "q = (1/2, 1/2, 0)": [49, 49, 49, 49, 54, 54, 54, 54, 58, 58, 58, 58, 67, 67, 67, 67, 74, 74, 74, 74, 76, 76, 76, 76, 80, 80, 80, 80, 90, 90, 90, 90, 100, 100, 100, 100, 144, 144, 144, 144, 153, 153, 153, 153, 199, 199, 199, 199, 208, 208, 208, 208, 240, 240, 240, 240, 285, 285, 285, 285, 308, 308, 308, 308, 414, 414, 414, 414, 423, 423, 423, 423, 436, 436, 436, 436, 445, 445, 445, 445, 468, 468, 468, 468], "q = (0, 1/2, 1/2)": [49, 49, 52, 52, 54, 54, 57, 57, 58, 58, 61, 61, 68, 68, 69, 69, 72, 72, 72, 72, 76, 76, 79, 79, 80, 80, 82, 82, 89, 89, 93, 93, 100, 100, 102, 102, 142, 142, 143, 143, 149, 149, 152, 152, 198, 198, 198, 198, 210, 210, 212, 212, 241, 241, 242, 242, 284, 284, 287, 287, 310, 310, 310, 310, 413, 413, 413, 413, 422, 422, 422, 422, 436, 436, 436, 436, 445, 445, 445, 445, 467, 467, 467, 467], "q = (1/2, 1/2, 1/2)": [50, 50, 50, 50, 55, 55, 55, 55, 60, 60, 60, 60, 69, 69, 69, 69, 72, 72, 72, 72, 77, 77, 77, 77, 81, 81, 81, 81, 92, 92, 92, 92, 100, 100, 100, 100, 142, 142, 142, 142, 151, 151, 151, 151, 198, 198, 198, 198, 210, 210, 210, 210, 242, 242, 242, 242, 286, 286, 286, 286, 310, 310, 310, 310, 413, 413, 413, 413, 422, 422, 422, 422, 436, 436, 436, 436, 445, 445, 445, 445, 467, 467, 467, 467]}, "dispersion_cm-1": {"(ζ, 0, 0)": {"ζ = 0": [0, 0, 0, 27, 39, 40, 46, 50, 52, 54, 55, 62, 63, 64, 64, 66, 68, 70, 70, 74, 75, 76, 76, 78, 80, 81, 82, 83, 86, 87, 90, 100, 100, 106, 106, 107, 107, 108, 127, 128, 135, 136, 151, 153, 172, 173, 175, 178, 200, 200, 221, 221, 242, 243, 252, 255, 271, 275, 297, 298, 309, 310, 315, 316, 415, 415, 427, 427, 427, 428, 430, 430, 433, 434, 436, 436, 449, 450, 459, 459, 483, 486, 491, 497], "ζ = 1/4*": [8, 12, 18, 23, 33, 44, 48, 49, 53, 53, 55, 59, 62, 63, 65, 66, 69, 69, 71, 72, 73, 75, 78, 78, 80, 83, 83, 84, 86, 87, 91, 98, 102, 105, 107, 107, 107, 108, 127, 128, 135, 136, 152, 153, 172, 173, 175, 177, 200, 200, 221, 221, 243, 243, 253, 255, 271, 274, 298, 298, 309, 310, 315, 316, 415, 415, 427, 427, 427, 428, 430, 430, 434, 434, 436, 436, 449, 450, 459, 459, 483, 485, 492, 496], "ζ = 1/2": [16, 16, 23, 23, 36, 36, 50, 50, 51, 51, 60, 60, 60, 60, 64, 64, 70, 70, 72, 72, 72, 72, 80, 80, 81, 81, 84, 84, 87, 87, 94, 94, 104, 104, 107, 107, 107, 107, 128, 128, 136, 136, 152, 152, 172, 172, 176, 176, 200, 200, 221, 221, 243, 243, 253, 253, 273, 273, 298, 298, 309, 309, 316, 316, 415, 415, 427, 427, 427, 427, 430, 430, 434, 434, 436, 436, 449, 449, 459, 459, 484, 484, 494, 494]}, "(0, ζ, 0)": {"ζ = 0": [0, 0, 0, 26, 39, 40, 46, 50, 52, 54, 55, 63, 64, 64, 65, 66, 68, 70, 70, 74, 75, 75, 76, 77, 78, 80, 81, 83, 86, 87, 90, 90, 100, 106, 106, 107, 107, 116, 127, 128, 135, 136, 151, 153, 173, 173, 175, 178, 201, 201, 220, 221, 242, 243, 252, 255, 271, 271, 297, 298, 309, 310, 315, 315, 415, 415, 427, 427, 427, 428, 430, 430, 433, 434, 436, 436, 449, 450, 459, 459, 483, 485, 491, 497], "ζ = 1/4*": [26, 29, 37, 44, 47, 47, 49, 54, 56, 60, 61, 63, 64, 64, 66, 67, 69, 70, 71, 74, 76, 77, 78, 79, 79, 82, 84, 85, 86, 90, 92, 94, 101, 103, 107, 107, 122, 124, 131, 132, 150, 152, 168, 168, 170, 170, 177, 177, 199, 201, 216, 217, 242, 242, 251, 255, 273, 274, 295, 297, 307, 308, 313, 314, 411, 411, 415, 415, 424, 424, 431, 432, 434, 434, 438, 439, 449, 449, 456, 456, 472, 473, 479, 483], "ζ = 1/2": [46, 46, 52, 52, 53, 53, 54, 54, 56, 56, 61, 61, 65, 65, 67, 67, 74, 74, 74, 74, 75, 75, 77, 77, 80, 80, 80, 80, 88, 88, 90, 90, 100, 100, 102, 102, 144, 144, 145, 145, 152, 152, 154, 154, 198, 198, 199, 199, 208, 208, 209, 209, 240, 240, 241, 241, 283, 283, 286, 286, 308, 308, 308, 308, 413, 413, 414, 414, 423, 423, 423, 423, 435, 435, 436, 436, 445, 445, 445, 445, 467, 467, 468, 468]}, "(0, 0, ζ)": {"ζ = 0": [0, 0, 0, 26, 39, 40, 46, 51, 52, 54, 55, 62, 64, 64, 65, 66, 69, 70, 70, 74, 75, 75, 76, 76, 78, 80, 81, 83, 87, 90, 90, 94, 100, 106, 106, 107, 107, 108, 127, 131, 135, 136, 151, 154, 172, 173, 175, 178, 200, 200, 220, 221, 242, 243, 252, 255, 271, 271, 297, 298, 309, 310, 315, 317, 415, 415, 427, 427, 428, 428, 430, 430, 433, 434, 436, 436, 449, 450, 459, 459, 484, 485, 491, 497], "ζ = 1/4*": [18, 23, 37, 40, 43, 45, 48, 48, 50, 54, 59, 60, 61, 63, 66, 66, 69, 69, 70, 70, 74, 74, 75, 78, 79, 79, 81, 82, 84, 87, 94, 94, 101, 104, 106, 106, 107, 108, 129, 131, 136, 136, 149, 151, 172, 173, 174, 177, 201, 201, 219, 220, 244, 244, 252, 254, 271, 272, 298, 299, 309, 309, 316, 318, 415, 415, 428, 428, 428, 428, 430, 430, 433, 434, 436, 436, 448, 449, 459, 459, 484, 485, 490, 495], "ζ = 1/2": [34, 34, 41, 41, 50, 50, 52, 52, 56, 56, 59, 59, 61, 61, 64, 64, 66, 66, 70, 70, 72, 72, 78, 78, 81, 81, 83, 83, 83, 83, 94, 94, 102, 102, 106, 106, 108, 108, 130, 130, 136, 136, 146, 146, 173, 173, 174, 174, 202, 202, 219, 219, 246, 246, 252, 252, 272, 272, 300, 300, 308, 308, 318, 318, 415, 415, 428, 428, 428, 428, 430, 430, 434, 434, 436, 436, 448, 448, 459, 459, 484, 484, 491, 491]}}, "density_of_states": {"bin_width_cm-1": 25, "percent_of_modes": [0, 5, 19, 14, 5, 6, 4, 3, 5, 3, 3, 3, 5, 0, 0, 0, 7, 11, 4, 3]}, "mean_frequency_cm-1": 207, "mean_frequency_by_element_cm-1": {"Ba": 73, "P": 301, "Te": 87}, "debye_temperature_of_the_mean_frequency_K": 398, "widest_gap_cm-1": 92, "branch_groups": [{"branches": 52, "range_cm-1": [0, 221], "kinetic_energy_percent": {"Te": 44, "P": 33, "Ba": 23}}, {"branches": 4, "range_cm-1": [237, 255], "kinetic_energy_percent": {"P": 96}}, {"branches": 4, "range_cm-1": [271, 300], "kinetic_energy_percent": {"P": 91}}, {"branches": 4, "range_cm-1": [307, 318], "kinetic_energy_percent": {"P": 87, "Te": 12}}, {"branches": 16, "range_cm-1": [410, 459], "kinetic_energy_percent": {"P": 100}}, {"branches": 4, "range_cm-1": [467, 497], "kinetic_energy_percent": {"P": 100}}], "zero_point_energy_meV_per_atom": 38.6, "vibrational_free_energy_meV_per_atom": {"50 K": 38, "100 K": 33, "200 K": 12, "298 K": -18, "600 K": -153, "1000 K": -389}, "vibrational_entropy_J_per_K_mol_atoms": {"50 K": 5.6, "100 K": 13.5, "200 K": 25.4, "298 K": 33.9, "600 K": 50.2, "1000 K": 62.7}, "isochoric_heat_capacity_J_per_K_mol_atoms": {"50 K": 8.7, "100 K": 14.3, "200 K": 19.9, "298 K": 22.3, "600 K": 24.2, "1000 K": 24.7}, "isochoric_specific_heat_at_298_K_J_per_g_K": 0.302, "mean_on_site_force_constant_N_per_m": {"Ba": 48, "P": 198, "Te": 78}, "rms_displacement_along_one_axis_at_298_K_Å": {"Ba": 0.119, "P": 0.1, "Te": 0.117}, "rms_displacement_along_one_axis_at_0_K_Å": {"Ba": 0.043, "P": 0.05, "Te": 0.043}, "rms_displacement_by_axis_at_298_K_Å": {"Ba": {"a": 0.128, "b": 0.114, "c": 0.115}, "P": {"a": 0.102, "b": 0.088, "c": 0.11}, "Te": {"a": 0.112, "b": 0.115, "c": 0.124}}}, "structure": {"cell": {"a": 16.564, "b": 6.498, "c": 7.095}, "sites": [["Ba", "4c", 0.1621, 0.25, 0.1003], ["P", "4c", 0.0967, 0.25, 0.6659], ["P", "4c", 0.3785, 0.25, 0.1206], ["P", "8d", 0.0651, 0.0063, 0.4619], ["Te", "4c", 0.2473, 0.25, 0.5952], ["Te", "4c", 0.4373, 0.25, 0.4404]], "relaxed_in": "r²SCAN+rVV10", "starting_structure": "a measured one from the Crystallography Open Database"}, "ground_state": {"method": "r²SCAN+rVV10", "program": "dft", "energy_above_hull_meV_per_atom": 0, "magnetic_order": "none"}, "notes_on_the_results": {"notes": ["The optical frequencies at Γ are without the shift of the longitudinal modes, which takes none above the highest.", "The zone's boundary is listed only where a wave doubles the cell. The softest mode there has 48% of its kinetic energy on Te, 27% on Ba and 25% on P, and moves the atoms mostly along c."]}, "run_times": {"this_property": ["r²SCAN+rVV10 single point, 110 runs: from 27 s (28 atoms, 64 k-points) to 2.4 min (56 atoms, 32 k-points) on 16 vCPUs (AMD EPYC), summing to 2.2 h.", "r²SCAN DFPT permittivity and Born charges with their ground state (28 atoms, 32 k-points, further k-points of its own for the field's response): 3.5 min on 16 vCPUs (AMD EPYC).", "phonopy, phonon spectrum and thermal properties from given force constants (28 atoms): 4 s on 4 vCPUs (AMD EPYC).", "phonopy, phonon density of states from given force constants (28 atoms): 2 s on 4 vCPUs (AMD EPYC).", "phonopy, phonon dispersion from given force constants (28 atoms): 2 s on 4 vCPUs (AMD EPYC).", "Together these used 36 vCPU-hours."]}}